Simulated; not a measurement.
{"formula": "NiPt3", "space_group": "Pm-3m", "property": "dilute substitutional solute", "of": {"solute": "Y"}, "method": {"name": "r²SCAN supercell, relaxed in a fixed cell and corrected for its strain", "program": "dft", "known_error": "In pure non-magnetic metals, plain r²SCAN missed 22 measured heats of solution by 0.13 eV on average and up to 0.5, 32 changes of volume by 0.6 Å³ and up to 3.8, with transition metals' the worst, and 18 bindings with a vacancy by 0.07 eV and up to 0.2, and all three heats at saturation were 0.3 to 0.7 eV too high; no compound was checked; no magnet was checked in this functional."}, "notes": ["One atom of Y took the place of one of Ni or Pt in an antiferromagnetic supercell of 48 atoms that repeats every 9.4 Å, and the atoms were relaxed in the fixed cell. Each of two unlike sites was calculated.", "The values leave out spin–orbit coupling.", "The remaining notes are on the crystal's structure and ground state.", "r²SCAN can give a metal moments that are too large, or that the real one lacks, and can choose the wrong order."], "structure": {"cell": {"a": 3.851}, "sites": [["Ni", "1a", 0, 0, 0], ["Pt", "3c", 0, 0.5, 0.5]], "relaxed_in": "r²SCAN", "starting_structure": "a calculated one from the Materials Project"}, "values": {"replaces": "Ni", "heat_of_solution_from_its_element_eV": -3.2, "chemical_potential_of_the_replaced_atom_for_that_heat_from_its_element_eV": -0.31, "heat_of_solution_at_saturation_eV": 1.09, "change_of_volume_Å3_per_solute_atom": 12.7}, "ground_state": {"method": "r²SCAN", "program": "dft", "energy_above_hull_meV_per_atom": 13, "magnetic_order": "antiferromagnetic"}, "notes_on_the_results": {"notes": ["Its heat of solution on Ni is −3.20 eV, counted from hcp Y (space group P6_3/mmc, ferromagnetic in r²SCAN, unlike the real metal; the moments lower that metal by about 40 meV per Y atom), so dissolving it gives off heat. That is for the growth of the host that favours the solute most, with a chemical potential, counted from the element at 0 K, of −0.31 eV for Ni, in equilibrium with solid NiPt₂ from Alexandria and solid Ni₂Pt₇ from Alexandria. The heat would be −1.86 eV on Pt, in the growth that favours each. At saturation the heat on Ni is 1.09 eV, with chemical potentials, counted from the elements at 0 K, of −4.29 eV for Y and −0.31 eV for Ni, in equilibrium with solid NiPt₂ from Alexandria, solid Ni₂Pt₇ from Alexandria and solid YPt₅ (structure by analogy). That heat depends on how stable solid NiPt₂, solid Ni₂Pt₇ and solid YPt₅ really are, for which only a predicted structure was used. The higher the heat at saturation, the less dissolves.", "With the Y on Ni, relaxing moves the nearest atoms: 12 Pt by 0.08 Å outwards. The Y stays on the site, and as nearest neighbours has 12 Pt at 2.80 Å. By the cell's stress and the host's bulk modulus, each atom of Y would swell the crystal by 12.7 Å³, or 89% of a mean atom's volume. For the fixed cell's strain, 0.12 eV has been taken off its energy there. For a large misfit, larger cells changed the heats by up to 0.2 eV in our three tests, and may change them by more. The Y itself has next to no moment. The cell has a net moment of 2.02 μB.", "On Pt the Y would change the volume by +7.6 Å³, and has 8 Pt at 2.73 to 2.77 Å and 4 Ni at 2.79 Å.", "No site between the atoms was calculated. Each cell was relaxed again after the Y had been pushed 0.3 Å off its place, so that no symmetry could hold it. That gained no more than 0.02 eV. A lower form may still have been missed. Zero-point motion and the entropy of vibrations are left out.", "The remaining notes are on the crystal's structure and ground state.", "Another structure of this formula, one built by analogy with a form of CoPt₃, in space group R-3m, lies 10 meV per atom below the crystal."]}, "run_times": {"this_property": ["Choice of a supercell: 3 s on 16 vCPUs (AMD EPYC).", "r²SCAN single point, 3 runs (8 atoms, 1,296 k-points, spin-polarised): 2.0 to 4.1 min each on 4 vCPUs (AMD EPYC), summing to 9.6 min.", "r²SCAN single point, 4 runs (48 atoms, 6×6×6 k-mesh, spin-polarised): 7.9 to 20 min each on 16 vCPUs, summing to 49 min.", "r²SCAN relaxation in a fixed cell, 6 runs (48 atoms, 3×3×3 k-mesh, spin-polarised): from 95 s (4 steps) to 15 min (10 steps) on 16 vCPUs (AMD EPYC), summing to 37 min.", "Together these used 24 vCPU-hours.", "Its runs, timed or not, include those on the perfect crystal, but not any shared ones behind its elements' energies and its competing phases."]}}